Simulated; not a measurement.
{"formula": "La2MgPtO6", "space_group": "P2_1/c", "property": "point defect", "of": {"defect": "Sm on La's site"}, "method": {"name": "HSE06 supercell at one k-point, with the atoms held where r²SCAN left them after a search in PBEsol, and corrected for its size, with the 4f electrons of Sm held in the core, as many as Sm³⁺ has", "program": "VASP 6.6.1, with our DFT code for the band gap and the permittivities, and pydefect 0.10.1 for the correction", "known_error": "This sort of defect wasn't checked systematically, but donors' levels deeper than 0.1 eV were 0.3 eV from measured ones on average, and anion vacancies' 0.5 eV; any level at which the 4f shell of Sm gains or loses an electron is missing, and so is any charge that needs one."}, "notes": ["Charges from +2 to −2 were calculated, in a supercell of 80 atoms whose images lie 11.2 Å apart. There, at one mean-value k-point, away from Γ, VASP relaxed 18 defect structures with PBEsol, and then, with r²SCAN, the best at each charge that the defect held. A relaxation stops, often at its first step in the second functional, once it is predicted to gain under 4 meV more in the first or 8 meV in the second, and that gain is counted. One that runs out of steps may have up to 50 meV left. The size correction (after Kumagai and Oba) uses a static permittivity of 18.6 to 19.2 by axis.", "An electron that might trap itself beside it wasn't sought.", "The remaining notes are on the crystal's structure and ground state.", "In our tests on compounds of Rh, Ir, Pd, Pt or Au with oxygen or a halogen, the gap in r²SCAN was typically 30 to 50% narrower than HSE06's, which may itself be too wide."], "caution": "Some of these results are doubtful; see the notes after them.", "structure": {"cell": {"a": 5.589, "b": 5.642, "c": 9.692, "beta": 125.23}, "sites": [["La", "4e", 0.2589, 0.0414, 0.7498], ["Mg", "2a", 0, 0, 0], ["Pt", "2d", 0.5, 0, 0.5], ["O", "4e", 0.1695, 0.0187, 0.2519], ["O", "4e", 0.2567, 0.7087, 0.0443], ["O", "4e", 0.3372, 0.2129, 0.0446]], "relaxed_in": "r²SCAN", "starting_structure": "a calculated one from the Open Quantum Materials Database"}, "values": {"stable_charges": null, "transition_levels": null}, "ground_state": {"method": "r²SCAN", "program": "our DFT code", "energy_above_hull_meV_per_atom": 0, "magnetic_order": "none"}, "notes_on_the_results": {"notes": ["VASP then ran HSE06 on four of the defect's structures and on the perfect cell, with the atoms held. Those are the states that were stable in r²SCAN or might become so, and the hybrid hasn't tested any other charge. The valence-band top is the perfect cell's highest level, moved by r²SCAN's step from its k-point to the true top, and the gap of 3.9 eV is HSE06's by our DFT code. These values leave out spin–orbit coupling, which narrows the ground state's gap by 0.09 eV.", "Its levels in HSE06 aren't settled, since the study in r²SCAN, with self-interaction taken out, traps a hole on it, and the hybrid binds it less than that study does, and by under 0.6 eV if at all, on a structure from that study.", "Counting from the valence-band top, the study from r²SCAN's energies, in the same gap, has (+1/0) at 0.35 eV; (0/−1) at 3.21 eV; (−1/−2) at 3.52 eV. That study's energy at a charge of +1 isn't plain r²SCAN's, whose self-interaction tends to spread a carrier. The trapped hole's energy is taken from its orbital, as calculated in the same structure without that carrier. Not all of that study's levels are settled.", "These further numbers aren't settled. By HSE06's own states, at +1, 0, −1 and −2, (+1/0) lies 0.07 eV above the valence-band top, (0/−1) lies 0.75 eV below the conduction-band bottom and (−1/−2) lies 0.46 eV below the conduction-band bottom. The energy of so spread a hole depends on the cell. At its one k-point, the perfect crystal's highest filled level lies 0.16 eV below the valence-band top, and the hole gains up to 0.13 eV by exchange with itself."]}, "run_times": {"this_property": ["Our DFT code, r²SCAN single point (20 atoms, 36 k-points): 13 s on 4 vCPUs (AMD EPYC).", "Our DFT code, HSE06 single point with band energies (20 atoms, 32 k-points, bands at 1 k-point): 1.9 min on 16 vCPUs (AMD EPYC).", "Our DFT code, r²SCAN single point with band energies (20 atoms, 72 k-points, bands at 4 k-points): 22 s on 4 vCPUs (AMD EPYC).", "Our DFT code, r²SCAN DFPT Γ-point phonons, permittivity and Born charges with their ground state (20 atoms, 75 k-points, further k-points of its own for the field's response): 63 s on 16 vCPUs (AMD EPYC).", "pydefect, finite-size charge corrections, 29 runs: 2 to 3 s each on 4 vCPUs (Intel Xeon), summing to 63 s.", "Its runs, timed or not, include those on the perfect crystal, and the semilocal search for the defect's structures."]}}